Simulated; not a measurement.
{"material": "Si₀.₁₂₅Ge₀.₈₇₅/Al₀.₄₃₇₅Ga₀.₅₆₂₅As on GaAs(110)", "family": "junctions between semiconductors of different families", "design": {"substrate": "GaAs", "face": "110", "first": "Si0.125Ge0.875", "second": "Al0.4375Ga0.5625As"}, "junction": "Si₀.₁₂₅Ge₀.₈₇₅/Al₀.₄₃₇₅Ga₀.₅₆₂₅As on GaAs(110)", "substrate": "GaAs", "face": "110", "method": "VASP. Each layer is strained to the substrate's lattice and relaxed in r²SCAN+rVV10. Its band edges are HSE06's, plus the shift that spin–orbit coupling gives the valence edge in r²SCAN. A superlattice of the two, relaxed in r²SCAN, lines them up. An alloy's conduction edge is the centre of its lowest unfolded valley. Its valence edge comes from the centre of its cell's three top levels, split again by the standard three-band formula, with its parents' calculated splitting under this strain and the cell's own strength of spin–orbit coupling.", "check_against_measurements": {"summary": "Against 14 measured junctions between families, the barrier for holes missed by 0.38 eV on average and by up to 0.75. Ten have germanium or its tin alloy as one side, six of them from one laboratory, and all ten steps came out too large in size. Only two join a III–V to a II–VI, and both came out about 0.2 eV too small. The other two, with silicon and copper chloride, came out 0.6 eV too small, and silicon-rich layers were left out of these rules after that was seen. Ten were measured on (001), where the offset depends on the interface's make-up, and all were calculated on (110). Barriers for electrons missed by 0.34 on average, their changes were no better than predicting none, and the gaps weren't scored.", "properties": {"barrier for holes": {"bar": "missed, with values 0.38 eV off on average against a bar of 0.34, though its error in a change is 0.17 where predicting no change has 0.49", "least_change_taken_as_resolved": "0.65 eV"}}, "failed": {"barrier for electrons": "an error in a change of 0.34 eV, against a bar of 0.17 and 0.33 for predicting no change"}}, "limits": "The atoms are at rest and the interfaces abrupt. Each layer is taken as coherent and uniform, whether or not it could be grown so. This method's gaps are mostly too small, by up to about 0.3 eV in cubic III–V compounds, 0.5 in cubic II–VI ones and 0.9 in ZnO, so it can close a narrow gap that is really open. Real interfaces between families mix and dope each other, which is left out. Against the centre of the top levels in cells of 256 atoms, in r²SCAN without spin–orbit coupling, an alloy's valence edge was mostly within 0.04 eV, but up to 0.12 too low in alloys of very unlike anions, whose highest, partly localised level lay up to 0.18 above it. The small cell also mixes the valleys, so the conduction edge can lie 0.3 eV above the cell's lowest level, and is then uncertain by about 0.1.", "definition": "A barrier is the step in energy that a carrier meets in passing from the first layer into the second, as the mean of the superlattice's two interfaces. For electrons it is the second layer's conduction edge less the first's, and for holes the first layer's valence edge less the second's.", "barriers_eV": {"HSE06": {"electrons": 0.36, "holes": 0.829}, "HSE06 with spin–orbit coupling": {"electrons": 0.36, "holes": 0.798}}, "alignment_as_calculated": "of type I, with both carriers in the first layer, though its smaller barrier is near enough to zero for the method's error to change the type", "first_layer": {"material": "Si0.125Ge0.875", "cell": "one special quasirandom structure of 32 atoms", "unstrained_a_by_Vegards_law_A": 5.623, "mean_strain_in_plane_percent": 0.5, "strain_along_growth_axis_percent": -0.26, "mean_tensile_stress_in_plane_GPa": 1.0, "mean_bond_lengths_A": {"Ge–Ge": 2.451, "Si–Ge": 2.413, "Si–Si": 2.372}, "band_gap_eV": {"HSE06": 0.834, "HSE06 with spin–orbit coupling": 0.764}, "HSE06_valleys_above_conduction_edge_eV": {"L": [0.02, 0.0, 0.09, 0.09], "Δ": [0.17, 0.16, 0.19], "X": [0.32, 0.29, 0.28], "Γ": [0.3]}, "splitting_of_top_two_valence_bands_from_its_parents_under_this_strain_eV": 0.042, "small_cells_own_highest_level_above_the_valence_edge_eV": 0.005, "structure_before_relaxing": {"cell_A": [[7.992, 0.0, 0.0], [0.0, 11.302, 0.0], [0.0, 0.0, 7.928]], "symbols": ["Si", "Si", "Ge", "Ge", "Ge", "Ge", "Ge", "Si", "Ge", "Ge", "Ge", "Ge", "Ge", "Ge", "Ge", "Si", "Ge", "Ge", "Ge", "Ge", "Ge", "Ge", "Ge", "Ge", "Ge", "Ge", "Ge", "Ge", "Ge", "Ge", "Ge", "Ge"], "positions_A": [[0.0, 0.0, 0.991], [0.0, 1.413, 2.973], [1.998, 2.826, 2.973], [1.998, 4.238, 0.991], [0.0, 0.0, 4.955], [0.0, 1.413, 6.937], [1.998, 2.826, 6.937], [1.998, 4.238, 4.955], [0.0, 5.651, 0.991], [0.0, 7.064, 2.973], [1.998, 8.476, 2.973], [1.998, 9.889, 0.991], [0.0, 5.651, 4.955], [0.0, 7.064, 6.937], [1.998, 8.476, 6.937], [1.998, 9.889, 4.955], [3.996, 0.0, 0.991], [3.996, 1.413, 2.973], [5.994, 2.826, 2.973], [5.994, 4.238, 0.991], [3.996, 0.0, 4.955], [3.996, 1.413, 6.937], [5.994, 2.826, 6.937], [5.994, 4.238, 4.955], [3.996, 5.651, 0.991], [3.996, 7.064, 2.973], [5.994, 8.476, 2.973], [5.994, 9.889, 0.991], [3.996, 5.651, 4.955], [3.996, 7.064, 6.937], [5.994, 8.476, 6.937], [5.994, 9.889, 4.955]]}, "structure_after_relaxing": {"cell_A": [[7.992, 0.0, 0.0], [0.0, 11.302, 0.0], [0.0, 0.0, 7.932]], "symbols": ["Si", "Si", "Ge", "Ge", "Ge", "Ge", "Ge", "Si", "Ge", "Ge", "Ge", "Ge", "Ge", "Ge", "Ge", "Si", "Ge", "Ge", "Ge", "Ge", "Ge", "Ge", "Ge", "Ge", "Ge", "Ge", "Ge", "Ge", "Ge", "Ge", "Ge", "Ge"], "positions_A": [[0.005, 0.027, 1.018], [0.009, 1.393, 2.957], [1.965, 2.816, 2.997], [1.994, 4.235, 0.996], [0.028, -0.003, 4.93], [0.009, 1.392, 6.958], [1.992, 2.84, 6.916], [1.99, 4.227, 4.952], [0.005, 5.655, 0.992], [0.009, 7.067, 2.983], [1.994, 8.504, 2.998], [1.966, 9.922, 0.996], [0.029, 5.625, 4.957], [0.01, 7.067, 6.932], [1.99, 8.51, 6.918], [1.993, 9.898, 4.954], [3.991, 0.004, 0.992], [3.987, 1.416, 2.982], [6.025, 2.786, 2.975], [5.998, 4.234, 0.996], [3.968, -0.025, 4.957], [3.986, 1.416, 6.932], [5.999, 2.809, 6.939], [6.003, 4.227, 4.953], [3.991, 5.649, 0.995], [3.987, 7.072, 2.979], [5.998, 8.474, 2.975], [6.025, 9.921, 0.996], [3.968, 5.619, 4.953], [3.987, 7.073, 6.936], [6.003, 8.48, 6.941], [5.998, 9.898, 4.954]]}}, "second_layer": {"material": "Al0.4375Ga0.5625As", "cell": "one special quasirandom structure of 32 atoms", "unstrained_a_by_Vegards_law_A": 5.657, "mean_strain_in_plane_percent": -0.11, "strain_along_growth_axis_percent": 0.04, "mean_tensile_stress_in_plane_GPa": -0.2, "mean_bond_lengths_A": {"Al–As": 2.448, "Ga–As": 2.448}, "band_gap_eV": {"HSE06": 2.023, "HSE06 with spin–orbit coupling": 1.921}, "HSE06_valleys_above_conduction_edge_eV": {"Γ": [0.0], "X": [0.03, 0.03, 0.02], "Δ": [0.09, 0.09, 0.08], "L": [0.17, 0.17, 0.17, 0.17]}, "splitting_of_top_two_valence_bands_from_its_parents_under_this_strain_eV": 0.009, "small_cells_own_highest_level_above_the_valence_edge_eV": -0.001, "structure_before_relaxing": {"cell_A": [[7.992, 0.0, 0.0], [0.0, 11.302, 0.0], [0.0, 0.0, 8.005]], "symbols": ["Al", "As", "Al", "As", "Ga", "As", "Ga", "As", "Al", "As", "Al", "As", "Ga", "As", "Al", "As", "Al", "As", "Ga", "As", "Ga", "As", "Ga", "As", "Ga", "As", "Al", "As", "Ga", "As", "Ga", "As"], "positions_A": [[0.0, 0.0, 1.001], [0.0, 1.413, 3.002], [1.998, 2.826, 3.002], [1.998, 4.238, 1.001], [0.0, 0.0, 5.003], [0.0, 1.413, 7.005], [1.998, 2.826, 7.005], [1.998, 4.238, 5.003], [0.0, 5.651, 1.001], [0.0, 7.064, 3.002], [1.998, 8.476, 3.002], [1.998, 9.889, 1.001], [0.0, 5.651, 5.003], [0.0, 7.064, 7.005], [1.998, 8.476, 7.005], [1.998, 9.889, 5.003], [3.996, 0.0, 1.001], [3.996, 1.413, 3.002], [5.994, 2.826, 3.002], [5.994, 4.238, 1.001], [3.996, 0.0, 5.003], [3.996, 1.413, 7.005], [5.994, 2.826, 7.005], [5.994, 4.238, 5.003], [3.996, 5.651, 1.001], [3.996, 7.064, 3.002], [5.994, 8.476, 3.002], [5.994, 9.889, 1.001], [3.996, 5.651, 5.003], [3.996, 7.064, 7.005], [5.994, 8.476, 7.005], [5.994, 9.889, 5.003]]}, "structure_after_relaxing": {"cell_A": [[7.992, 0.0, 0.0], [0.0, 11.302, 0.0], [0.0, 0.0, 8.003]], "symbols": ["Al", "As", "Al", "As", "Ga", "As", "Ga", "As", "Al", "As", "Al", "As", "Ga", "As", "Al", "As", "Al", "As", "Ga", "As", "Ga", "As", "Ga", "As", "Ga", "As", "Al", "As", "Ga", "As", "Ga", "As"], "positions_A": [[-0.002, -0.001, 1.0], [0.001, 1.414, 3.0], [2.0, 2.827, 3.003], [1.996, 4.237, 1.001], [-0.002, 0.004, 5.004], [-0.0, 1.415, 7.005], [1.999, 2.829, 7.0], [1.998, 4.239, 5.002], [-0.0, 5.651, 0.999], [0.001, 7.062, 3.001], [1.997, 8.476, 3.002], [1.998, 9.889, 1.001], [-0.001, 5.65, 5.004], [0.001, 7.064, 7.003], [1.997, 8.48, 7.002], [1.999, 9.89, 5.002], [3.997, -0.001, 1.0], [3.995, 1.412, 3.001], [5.992, 2.825, 3.004], [5.996, 4.236, 1.0], [3.997, 0.005, 5.004], [3.996, 1.413, 7.004], [5.992, 2.827, 7.0], [5.994, 4.238, 5.002], [3.998, 5.647, 0.999], [3.996, 7.063, 3.002], [5.995, 8.473, 3.001], [5.994, 9.888, 1.001], [3.997, 5.649, 5.004], [3.994, 7.064, 7.002], [5.993, 8.475, 7.001], [5.993, 9.888, 5.001]]}}, "superlattice_before_relaxing": {"cell_A": [[7.992, 0.0, 0.0], [0.0, 11.302, 0.0], [0.0, 0.0, 31.87]], "symbols": ["Si", "Si", "Ge", "Ge", "Ge", "Ge", "Ge", "Si", "Ge", "Ge", "Ge", "Ge", "Ge", "Ge", "Ge", "Si", "Ge", "Ge", "Ge", "Ge", "Ge", "Ge", "Ge", "Ge", "Ge", "Ge", "Ge", "Ge", "Ge", "Ge", "Ge", "Ge", "Si", "Si", "Ge", "Ge", "Ge", "Ge", "Ge", "Si", "Ge", "Ge", "Ge", "Ge", "Ge", "Ge", "Ge", "Si", "Ge", "Ge", "Ge", "Ge", "Ge", "Ge", "Ge", "Ge", "Ge", "Ge", "Ge", "Ge", "Ge", "Ge", "Ge", "Ge", "Al", "As", "Al", "As", "Ga", "As", "Ga", "As", "Al", "As", "Al", "As", "Ga", "As", "Al", "As", "Al", "As", "Ga", "As", "Ga", "As", "Ga", "As", "Ga", "As", "Al", "As", "Ga", "As", "Ga", "As", "Al", "As", "Al", "As", "Ga", "As", "Ga", "As", "Al", "As", "Al", "As", "Ga", "As", "Al", "As", "Al", "As", "Ga", "As", "Ga", "As", "Ga", "As", "Ga", "As", "Al", "As", "Ga", "As", "Ga", "As"], "positions_A": [[0.005, 0.027, 1.018], [0.009, 1.393, 2.957], [1.965, 2.816, 2.997], [1.994, 4.235, 0.996], [0.028, 11.299, 4.93], [0.009, 1.392, 6.958], [1.992, 2.84, 6.916], [1.99, 4.227, 4.952], [0.005, 5.655, 0.992], [0.009, 7.067, 2.983], [1.994, 8.504, 2.998], [1.966, 9.922, 0.996], [0.029, 5.625, 4.957], [0.01, 7.067, 6.932], [1.99, 8.51, 6.918], [1.993, 9.898, 4.954], [3.991, 0.004, 0.992], [3.987, 1.416, 2.982], [6.025, 2.786, 2.975], [5.998, 4.234, 0.996], [3.968, 11.277, 4.957], [3.986, 1.416, 6.932], [5.999, 2.809, 6.939], [6.003, 4.227, 4.953], [3.991, 5.649, 0.995], [3.987, 7.072, 2.979], [5.998, 8.474, 2.975], [6.025, 9.921, 0.996], [3.968, 5.619, 4.953], [3.987, 7.073, 6.936], [6.003, 8.48, 6.941], [5.998, 9.898, 4.954], [0.005, 0.027, 8.949], [0.009, 1.393, 10.888], [1.965, 2.816, 10.928], [1.994, 4.235, 8.927], [0.028, 11.299, 12.861], [0.009, 1.392, 14.89], [1.992, 2.84, 14.848], [1.99, 4.227, 12.883], [0.005, 5.655, 8.923], [0.009, 7.067, 10.915], [1.994, 8.504, 10.929], [1.966, 9.922, 8.928], [0.029, 5.625, 12.889], [0.01, 7.067, 14.863], [1.99, 8.51, 14.85], [1.993, 9.898, 12.885], [3.991, 0.004, 8.924], [3.987, 1.416, 10.914], [6.025, 2.786, 10.906], [5.998, 4.234, 8.927], [3.968, 11.277, 12.888], [3.986, 1.416, 14.864], [5.999, 2.809, 14.871], [6.003, 4.227, 12.884], [3.991, 5.649, 8.927], [3.987, 7.072, 10.91], [5.998, 8.474, 10.907], [6.025, 9.921, 8.928], [3.968, 5.619, 12.884], [3.987, 7.073, 14.867], [6.003, 8.48, 14.872], [5.998, 9.898, 12.886], [7.99, 11.301, 16.863], [0.001, 1.414, 18.863], [2.0, 2.827, 18.867], [1.996, 4.237, 16.864], [7.99, 0.004, 20.867], [7.992, 1.415, 22.868], [1.999, 2.829, 22.863], [1.998, 4.239, 20.865], [7.991, 5.651, 16.863], [0.001, 7.062, 18.864], [1.997, 8.476, 18.865], [1.998, 9.889, 16.864], [7.991, 5.65, 20.867], [0.001, 7.064, 22.867], [1.997, 8.48, 22.866], [1.999, 9.89, 20.865], [3.997, 11.301, 16.864], [3.995, 1.412, 18.864], [5.992, 2.825, 18.867], [5.996, 4.236, 16.863], [3.997, 0.005, 20.867], [3.996, 1.413, 22.867], [5.992, 2.827, 22.863], [5.994, 4.238, 20.865], [3.998, 5.647, 16.862], [3.996, 7.063, 18.866], [5.995, 8.473, 18.864], [5.994, 9.888, 16.864], [3.997, 5.649, 20.867], [3.994, 7.064, 22.865], [5.993, 8.475, 22.864], [5.993, 9.888, 20.864], [7.99, 11.301, 24.867], [0.001, 1.414, 26.866], [2.0, 2.827, 26.87], [1.996, 4.237, 24.867], [7.99, 0.004, 28.87], [7.992, 1.415, 30.871], [1.999, 2.829, 30.866], [1.998, 4.239, 28.868], [7.991, 5.651, 24.866], [0.001, 7.062, 26.867], [1.997, 8.476, 26.868], [1.998, 9.889, 24.868], [7.991, 5.65, 28.871], [0.001, 7.064, 30.87], [1.997, 8.48, 30.869], [1.999, 9.89, 28.868], [3.997, 11.301, 24.867], [3.995, 1.412, 26.867], [5.992, 2.825, 26.87], [5.996, 4.236, 24.867], [3.997, 0.005, 28.87], [3.996, 1.413, 30.871], [5.992, 2.827, 30.867], [5.994, 4.238, 28.869], [3.998, 5.647, 24.866], [3.996, 7.063, 26.869], [5.995, 8.473, 26.867], [5.994, 9.888, 24.867], [3.997, 5.649, 28.87], [3.994, 7.064, 30.868], [5.993, 8.475, 30.867], [5.993, 9.888, 28.867]]}, "superlattice_after_relaxing": {"cell_A": [[7.992, 0.0, 0.0], [0.0, 11.302, 0.0], [0.0, 0.0, 31.87]], "symbols": ["Si", "Si", "Ge", "Ge", "Ge", "Ge", "Ge", "Si", "Ge", "Ge", "Ge", "Ge", "Ge", "Ge", "Ge", "Si", "Ge", "Ge", "Ge", "Ge", "Ge", "Ge", "Ge", "Ge", "Ge", "Ge", "Ge", "Ge", "Ge", "Ge", "Ge", "Ge", "Si", "Si", "Ge", "Ge", "Ge", "Ge", "Ge", "Si", "Ge", "Ge", "Ge", "Ge", "Ge", "Ge", "Ge", "Si", "Ge", "Ge", "Ge", "Ge", "Ge", "Ge", "Ge", "Ge", "Ge", "Ge", "Ge", "Ge", "Ge", "Ge", "Ge", "Ge", "Al", "As", "Al", "As", "Ga", "As", "Ga", "As", "Al", "As", "Al", "As", "Ga", "As", "Al", "As", "Al", "As", "Ga", "As", "Ga", "As", "Ga", "As", "Ga", "As", "Al", "As", "Ga", "As", "Ga", "As", "Al", "As", "Al", "As", "Ga", "As", "Ga", "As", "Al", "As", "Al", "As", "Ga", "As", "Al", "As", "Al", "As", "Ga", "As", "Ga", "As", "Ga", "As", "Ga", "As", "Al", "As", "Ga", "As", "Ga", "As"], "positions_A": [[0.007, 0.063, 1.045], [0.008, 1.478, 2.947], [1.963, 2.901, 3.005], [1.994, 4.261, 0.972], [0.028, 11.373, 4.916], [0.008, 1.466, 6.944], [1.99, 2.915, 6.919], [1.989, 4.303, 4.958], [0.002, 5.678, 1.017], [0.012, 7.155, 2.969], [1.993, 8.597, 3.002], [1.953, 9.951, 0.964], [0.028, 5.699, 4.94], [0.01, 7.141, 6.918], [1.989, 8.585, 6.921], [1.992, 9.973, 4.96], [3.987, 0.022, 1.02], [3.986, 1.502, 2.966], [6.027, 2.868, 2.98], [5.998, 4.263, 0.971], [3.967, 11.351, 4.939], [3.985, 1.49, 6.918], [5.998, 2.883, 6.941], [6.002, 4.303, 4.956], [3.994, 5.67, 1.029], [3.983, 7.162, 2.967], [5.998, 8.557, 2.976], [6.035, 9.961, 0.973], [3.967, 5.694, 4.938], [3.986, 7.147, 6.922], [6.002, 8.554, 6.942], [5.998, 9.972, 4.957], [0.005, 0.101, 8.931], [0.008, 1.466, 10.864], [1.964, 2.888, 10.933], [1.993, 4.308, 8.93], [0.028, 11.389, 12.836], [0.013, 1.436, 14.883], [1.998, 2.867, 14.799], [1.989, 4.317, 12.88], [0.005, 5.73, 8.912], [0.009, 7.143, 10.903], [1.994, 8.58, 10.935], [1.965, 9.997, 8.931], [0.029, 5.715, 12.882], [0.013, 7.083, 14.906], [1.993, 8.518, 14.794], [1.994, 9.989, 12.885], [3.99, 0.079, 8.912], [3.987, 1.49, 10.902], [6.026, 2.86, 10.912], [5.998, 4.308, 8.93], [3.967, 11.369, 12.885], [3.983, 1.438, 14.906], [5.993, 2.831, 14.826], [6.004, 4.317, 12.886], [3.99, 5.723, 8.914], [3.987, 7.15, 10.895], [5.998, 8.55, 10.912], [6.026, 9.996, 8.93], [3.968, 5.698, 12.862], [3.985, 7.087, 14.879], [6.001, 8.482, 14.817], [5.998, 9.988, 12.889], [7.993, 11.26, 16.855], [0.001, 1.334, 18.882], [2.002, 2.742, 18.868], [2.003, 4.188, 16.878], [7.99, -0.064, 20.887], [7.992, 1.344, 22.888], [1.999, 2.76, 22.863], [1.999, 4.166, 20.861], [7.997, 5.61, 16.873], [-0.001, 6.985, 18.894], [1.999, 8.387, 18.87], [1.999, 9.832, 16.881], [7.991, 5.578, 20.89], [0.002, 6.996, 22.881], [1.996, 8.413, 22.862], [1.999, 9.819, 20.859], [3.995, 11.261, 16.869], [3.996, 1.332, 18.892], [5.992, 2.746, 18.871], [5.99, 4.191, 16.879], [3.998, -0.066, 20.89], [3.995, 1.343, 22.884], [5.992, 2.756, 22.866], [5.994, 4.166, 20.868], [3.993, 5.633, 16.837], [3.997, 6.983, 18.887], [5.993, 8.389, 18.875], [5.993, 9.831, 16.882], [3.997, 5.579, 20.885], [3.993, 6.996, 22.878], [5.993, 8.407, 22.864], [5.993, 9.819, 20.865], [7.991, 11.23, 24.885], [0.002, 1.342, 26.89], [2.0, 2.755, 26.865], [1.995, 4.166, 24.866], [7.988, -0.083, 28.891], [7.991, 1.353, 30.896], [1.997, 2.8, 30.903], [1.998, 4.158, 28.861], [7.992, 5.58, 24.873], [0.001, 6.991, 26.871], [1.997, 8.401, 26.856], [1.998, 9.819, 24.862], [7.989, 5.564, 28.866], [-0.007, 7.025, 30.837], [1.991, 8.452, 30.879], [2.001, 9.811, 28.848], [3.997, 11.228, 24.876], [3.994, 1.342, 26.871], [5.992, 2.753, 26.862], [5.997, 4.167, 24.863], [4.0, -0.077, 28.867], [3.997, 1.374, 30.842], [5.995, 2.802, 30.899], [5.994, 4.154, 28.857], [3.997, 5.576, 24.874], [3.996, 6.991, 26.877], [5.995, 8.397, 26.857], [5.994, 9.818, 24.866], [3.999, 5.571, 28.877], [4.004, 7.037, 30.857], [6.002, 8.479, 30.906], [5.992, 9.807, 28.848]]}, "run_times": ["r²SCAN+rVV10 relaxation of a strained layer in VASP, 2 runs (32 atoms): 371 to 2,662 s each on 16 vCPUs (AMD EPYC).", "r²SCAN and HSE06 levels of a strained layer in VASP, 2 runs (32 atoms): 900 to 2,656 s each on 16 vCPUs (AMD EPYC).", "r²SCAN levels of a strained layer, without and with spin–orbit coupling, in VASP, 2 runs (32 atoms): 442 to 1,233 s each on 16 vCPUs (AMD EPYC, Intel Xeon).", "r²SCAN relaxation of the superlattice in VASP (128 atoms): 1,129 s on 60 vCPUs (Intel Xeon)."]}